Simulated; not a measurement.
{"series": "Exchange of nPr in Si(nPr)Cl3 with a co-reactant, in the gas", "what_changes": "the co-reactant", "about": "These values are gathered from the members' own records, and the series may have further members that aren't given here. A pair of members is compared in the methods that have both. The methods disagree on it if two put it in opposite orders, each by more than any stated margin, and it's otherwise too close to tell if one is within that margin. Signs are counted likewise. A percentage is null where the mean size is within the margin. Agreement between methods doesn't show that they're right.", "quantities": [{"quantity": "the reaction's enthalpy at 298 K, in kJ/mol", "methods_and_checks": ["Single points, in Gaussian bases, on PBE0-D3(BJ) structures, with shared vibrational and spin–orbit terms. CCSD(T) is in a triple-zeta basis, with MP2's correction to quadruple zeta. A member may never have been made. The check that follows covers only the members that are marked as within it. On 30 measured exchange enthalpies (nearly all the mean, per ligand, of replacing all of a centre's halides, methyls or hydrides with HF or water), ωB97M-V is off by a mean of 5 kJ/mol (11%), and passes the marks that were set beforehand."], "members": [{"member": "HF, which leaves F on the centre and gives H–nPr", "note": "It's within the check.", "ωB97M-V": -117.0, "PBE0-D3(BJ)": -107.2, "r²SCAN-D4": -123.8, "ωB97M(2)": -116.6, "CCSD(T)": -118.9}, {"member": "NH3, which leaves NH2 on the centre and gives H–nPr", "note": "It's within the check.", "ωB97M-V": -51.2, "PBE0-D3(BJ)": -47.1, "r²SCAN-D4": -53.0, "ωB97M(2)": -50.9, "CCSD(T)": -51.7}, {"member": "H2O, which leaves OH on the centre and gives H–nPr", "note": "It's within the check.", "ωB97M-V": -86.0, "PBE0-D3(BJ)": -79.1, "r²SCAN-D4": -91.1, "ωB97M(2)": -86.0, "CCSD(T)": -87.5}], "agreement": {"margin": 4.0, "all methods": {"on_each_member's_sign": {"agree": 3, "disagree": 0}, "on_each_pair's_order": {"agree": 3, "disagree": 0}}, "PBE0-D3(BJ) against ωB97M-V": {"on_each_member's_sign": {"agree": 3, "disagree": 0}, "on_each_pair's_order": {"agree": 3, "disagree": 0}, "mean_difference": 6.93, "mean_absolute_difference_as_percent_of_the_mean_size": 8.2, "mean_absolute_difference_in_changes_between_members_as_percent_of_their_mean_size": 8.7}, "r²SCAN-D4 against ωB97M-V": {"on_each_member's_sign": {"agree": 3, "disagree": 0}, "on_each_pair's_order": {"agree": 3, "disagree": 0}, "mean_difference": -4.57, "mean_absolute_difference_as_percent_of_the_mean_size": 5.4, "mean_absolute_difference_in_changes_between_members_as_percent_of_their_mean_size": 7.6}, "ωB97M(2) against ωB97M-V": {"on_each_member's_sign": {"agree": 3, "disagree": 0}, "on_each_pair's_order": {"agree": 3, "disagree": 0}, "mean_difference": 0.233, "mean_absolute_difference_as_percent_of_the_mean_size": 0.3, "mean_absolute_difference_in_changes_between_members_as_percent_of_their_mean_size": 0.6}, "CCSD(T) against ωB97M-V": {"on_each_member's_sign": {"agree": 3, "disagree": 0}, "on_each_pair's_order": {"agree": 3, "disagree": 0}, "mean_difference": -1.3, "mean_absolute_difference_as_percent_of_the_mean_size": 1.5, "mean_absolute_difference_in_changes_between_members_as_percent_of_their_mean_size": 2.1}}}, {"quantity": "the saddle point's enthalpy over the separate reactants at 298 K, in kJ/mol", "methods_and_checks": ["Single points, in Gaussian bases, on PBE0-D3(BJ) structures, with shared vibrational and spin–orbit terms. CCSD(T) is in a triple-zeta basis, with MP2's correction to quadruple zeta. A member may never have been made. The check that follows covers only the members that are marked as within it. A check on 9 measured activation energies (of β-hydride elimination from alkyls of B, Al and Ga, and of the decay of SiH4, Si2H6 and GeH4) missed its marks, as only 5 gave a saddle in PBE0. With ωB97M-V added for such saddles, 9 of the same cases give one, and ωB97M-V is off by a mean of 10 kJ/mol (6.3%), and most on Si2H6, whose saddle lies under its products. Its changes between like molecules are 83% off, and too few are clear for a verdict. Any complex of the two reactants isn't calculated here. Where a Lewis acid meets a base such as NH3 or H2O, the barrier from their complex can be higher by 100 kJ/mol or more."], "members": [{"member": "HF, which leaves F on the centre and gives H–nPr", "ωB97M-V": 165.2, "PBE0-D3(BJ)": 159.9, "r²SCAN-D4": 149.4, "ωB97M(2)": 175.0, "CCSD(T)": 179.7}, {"member": "NH3, which leaves NH2 on the centre and gives H–nPr", "ωB97M-V": 207.8, "PBE0-D3(BJ)": 192.8, "r²SCAN-D4": 191.2, "ωB97M(2)": 214.3, "CCSD(T)": 214.3}, {"member": "H2O, which leaves OH on the centre and gives H–nPr", "ωB97M-V": 187.5, "PBE0-D3(BJ)": 178.8, "r²SCAN-D4": 172.6, "ωB97M(2)": 195.4, "CCSD(T)": 196.7}], "agreement": {"margin": 4.0, "all methods": {"on_each_member's_sign": {"agree": 3, "disagree": 0}, "on_each_pair's_order": {"agree": 3, "disagree": 0}}, "PBE0-D3(BJ) against ωB97M-V": {"on_each_member's_sign": {"agree": 3, "disagree": 0}, "on_each_pair's_order": {"agree": 3, "disagree": 0}, "mean_difference": -9.67, "mean_absolute_difference_as_percent_of_the_mean_size": 5.2, "mean_absolute_difference_in_changes_between_members_as_percent_of_their_mean_size": 22.8}, "r²SCAN-D4 against ωB97M-V": {"on_each_member's_sign": {"agree": 3, "disagree": 0}, "on_each_pair's_order": {"agree": 3, "disagree": 0}, "mean_difference": -15.8, "mean_absolute_difference_as_percent_of_the_mean_size": 8.4, "mean_absolute_difference_in_changes_between_members_as_percent_of_their_mean_size": 4.0}, "ωB97M(2) against ωB97M-V": {"on_each_member's_sign": {"agree": 3, "disagree": 0}, "on_each_pair's_order": {"agree": 3, "disagree": 0}, "mean_difference": 8.07, "mean_absolute_difference_as_percent_of_the_mean_size": 4.3, "mean_absolute_difference_in_changes_between_members_as_percent_of_their_mean_size": 7.7}, "CCSD(T) against ωB97M-V": {"on_each_member's_sign": {"agree": 3, "disagree": 0}, "on_each_pair's_order": {"agree": 3, "disagree": 0}, "mean_difference": 10.1, "mean_absolute_difference_as_percent_of_the_mean_size": 5.4, "mean_absolute_difference_in_changes_between_members_as_percent_of_their_mean_size": 18.8}}}]}